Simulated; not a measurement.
{"material": "amorphous SiO₂/largely crystalline HfO₂ with an oxide layer of 50% In and 50% Nb", "family": "dipole layers between amorphous silica and largely crystalline hafnia", "design": {"dopant": "Nb", "codopant": "In", "share": 50}, "added_cations_1e14_per_cm2": {"In": 3.63, "Nb": 3.63}, "method": "Learned potentials made this structure. NEP89 quenched the two films, and PET-MAD relaxed them, and then, with every mass set to 25 u, melted the middle of the stack at 5000 K, held it at 3200 K for 4.5 ps, cooled it to 1400 K in 9 ps and then to 100 K, and relaxed it. r²SCAN at 500 eV (PAW, Γ point, dipole correction) then relaxed it for up to 12 steps, towards 0.12 eV/Å. Atoms tagged 0 stayed where the potentials put them, and those tagged 2 moved as one body. The undoped stacks' and crystalline oxides' values were calculated beforehand in the DFT code, with the same PAW files. A threshold shift is the vacuum step of a blank, which is the same stack with a layer of HfO₂, less this stack's.", "check_against_measurements": "This method missed its check: for six elements, differences between mean shifts were 0.32 V off, where 0.25 was allowed and predicting no change gives 0.44. That supports a large change's direction, and not its size. The other quantities are unchecked. No measured shift was compared for In. No measured shift was compared for Nb.", "limits": "There is no silicon channel, gate metal or fixed charge, and the layer was put at the interface by hand. The potentials have no explicit long-range electrostatics. PET-MAD's energies favour large dipoles more than r²SCAN's do, so it probably exaggerates differences between layers. The slab's free faces can set its gap. The melt's height is fixed by an assumed volume for each oxide, which the added thickness mostly repeats.", "note": "This is one small glass. Its step scatters from glass to glass by 0.6 to 1.2 V, depending on the layer, so only the mean of many is a prediction. A state's shares are as the DFT code divides it among the atoms, and another division would give other shares.", "zero_of_the_shifts": "The blank only adds HfO₂ to HfO₂, which should shift nothing, yet its vacuum step lies 0.26 ± 0.05 V from that of the stack with no layer, for an unknown cause. So the zero of these shifts is unsure by about that much, and those from the blank were mostly more negative than the measured ones. This layer's mean shift is negative from the blank and positive from the stack with no layer, so the calculation doesn't show which way it moves a threshold.", "threshold_shift_of_all_cells_V": {"mean": -0.036, "standard_error": 0.068, "cells": 126, "mean_from_the_stack_with_no_layer": 0.229}, "r2SCAN": {"vacuum_step_hafnia_less_silica_eV": -0.077, "slab_gap_eV": 2.442, "highest_filled_state_shares": {"O": 0.96, "Si": 0.0, "Hf": 0.04, "Nb": 0.0, "In": 0.0}, "lowest_empty_state_shares": {"O": 0.31, "Si": 0.02, "Hf": 0.02, "Nb": 0.65, "In": 0.01}, "threshold_shift_V": -1.748, "largest_force_left_eV_per_angstrom": 0.087, "dopants": {"In": {"effective_coordination_number": 4.86, "oxygen_bond_angstrom": 2.116, "share_of_its_oxygens_on_Si": 0.3, "share_of_its_oxygens_on_Hf": 0.7}, "Nb": {"effective_coordination_number": 4.99, "oxygen_bond_angstrom": 1.953, "share_of_its_oxygens_on_Si": 0.4, "share_of_its_oxygens_on_Hf": 0.5}}, "Si_O_Si_bridges": 41, "oxygens_on_one_Si": 14, "O_O_bonds": 0}, "structure_from_the_learned_potentials": {"cell_angstrom": [10.5, 10.5, 29.0], "elements": "O Si O O O O O O Si Si O O O Si O O O Si O O Si O O O Si Si O Si Si Si Si O O O O O O Si Si O Si O Si O O O O O Si Si O O O Si O O O Si O O Si O Si O O Si Si O O O O O Hf O O O Hf O O O O O O O O O Hf O Hf O O O O O O O Hf O O O O O Hf O Hf O O O Hf O Hf Hf Hf O O O Hf O Hf Hf O O O Hf Hf O Hf O Hf O O Hf O O O Hf O Hf Hf Hf O Hf O O O O O O Nb In O Nb O In O Nb O O Nb In O In O O O O O O", "tags": "110000110001111101010001101100011000100010010101110001001001010101101000212111222211222212122122111221111212222212121111211221222122111112122111111111111111111111111111", "positions_angstrom": [[8.602, 2.127, 11.405], [0.761, 1.179, 9.206], [7.84, 9.416, 5.594], [8.157, 5.403, 7.384], [1.144, 0.239, 5.841], [3.814, 4.537, 5.582], [7.343, 9.479, 10.275], [6.519, 1.106, 9.793], [5.002, 1.686, 6.117], [2.759, 5.348, 6.544], [5.724, 2.92, 5.371], [4.743, 9.665, 9.88], [3.274, 9.43, 12.015], [2.318, 0.304, 11.682], [6.319, 5.292, 12.238], [5.101, 7.529, 11.53], [7.448, 3.324, 8.892], [6.527, 5.418, 13.848], [1.737, 1.59, 7.963], [1.49, 8.073, 13.644], [8.158, 5.497, 5.756], [0.932, 2.723, 5.643], [3.029, 6.828, 5.963], [9.288, 4.533, 9.922], [9.058, 7.998, 11.401], [9.995, 9.21, 8.647], [9.89, 8.457, 10.071], [9.718, 3.269, 10.905], [6.322, 9.556, 6.16], [4.019, 7.942, 6.579], [8.679, 4.283, 8.434], [5.62, 5.766, 9.784], [7.756, 7.057, 11.009], [1.177, 5.092, 6.443], [6.14, 9.698, 7.778], [0.122, 8.522, 5.598], [5.021, 8.327, 15.541], [4.744, 5.787, 8.441], [5.435, 4.437, 5.825], [9.903, 0.354, 8.696], [6.27, 6.446, 11.115], [5.652, 0.36, 5.5], [0.051, 3.935, 6.221], [1.272, 1.643, 18.164], [9.838, 3.474, 7.616], [5.026, 3.056, 10.234], [8.956, 8.503, 7.634], [1.604, 0.22, 10.243], [0.584, 6.705, 13.493], [6.06, 2.495, 9.071], [4.578, 7.365, 8.015], [5.369, 8.294, 5.747], [9.338, 4.465, 5.267], [4.764, 9.085, 11.367], [8.583, 6.984, 5.356], [2.973, 9.179, 6.488], [0.362, 2.469, 10.079], [1.333, 9.26, 6.445], [5.412, 1.902, 7.662], [3.821, 3.873, 12.636], [9.041, 8.372, 6.012], [2.762, 10.271, 15.167], [1.845, 1.586, 6.344], [8.745, 9.348, 12.283], [5.596, 4.886, 7.388], [4.541, 2.672, 11.793], [6.229, 10.056, 9.311], [3.397, 1.702, 5.934], [10.056, 7.01, 12.277], [3.217, 5.222, 8.127], [0.969, 8.95, 8.002], [6.674, 5.241, 5.127], [6.429, 7.809, 23.447], [8.226, 4.018, 18.042], [10.385, 6.07, 23.82], [3.821, 6.07, 20.213], [0.772, 2.829, 16.553], [3.76, 2.599, 20.147], [2.327, 9.566, 23.868], [5.132, 9.558, 23.817], [2.645, 4.311, 22.044], [10.426, 4.322, 21.857], [9.619, 2.586, 15.507], [9.042, 2.206, 20.088], [2.328, 6.06, 23.861], [7.901, 0.812, 22.056], [6.427, 0.809, 23.444], [7.573, 9.562, 23.873], [10.326, 0.703, 19.648], [10.432, 0.813, 21.86], [7.617, 9.423, 16.304], [10.377, 2.573, 23.811], [2.651, 0.811, 22.052], [2.77, 5.954, 15.837], [5.182, 7.803, 21.858], [7.904, 7.816, 22.062], [4.822, 0.894, 19.679], [6.138, 2.674, 19.553], [6.442, 0.302, 18.617], [5.175, 4.308, 21.851], [2.321, 2.565, 23.862], [4.649, 3.149, 15.132], [7.742, 2.182, 18.506], [9.309, 9.59, 20.203], [5.7, 9.792, 16.959], [10.434, 7.827, 21.868], [7.171, 1.846, 16.388], [7.898, 4.317, 22.05], [3.766, 6.06, 22.334], [7.568, 2.562, 23.862], [9.016, 6.066, 22.346], [1.178, 4.314, 23.44], [4.898, 4.314, 19.63], [5.181, 0.805, 21.856], [5.092, 8.142, 17.972], [5.13, 6.054, 23.812], [5.01, 7.57, 19.843], [3.936, 0.29, 17.824], [2.017, 10.33, 17.375], [8.508, 7.583, 15.686], [5.126, 2.561, 23.809], [10.308, 6.559, 14.931], [7.503, 6.645, 14.201], [1.183, 7.816, 23.45], [1.178, 0.815, 23.445], [6.402, 6.066, 19.624], [3.767, 9.562, 22.339], [7.573, 6.059, 23.871], [9.011, 2.566, 22.337], [5.032, 5.598, 14.517], [10.383, 9.574, 23.831], [3.762, 2.562, 22.332], [5.726, 9.87, 12.436], [9.203, 0.825, 17.86], [7.139, 6.624, 16.845], [7.558, 0.389, 11.89], [4.214, 9.507, 20.246], [6.423, 4.31, 23.439], [8.899, 0.536, 15.849], [9.02, 9.566, 22.351], [2.652, 7.814, 22.055], [8.111, 5.875, 18.509], [1.171, 9.658, 19.039], [9.226, 6.33, 20.095], [7.171, 3.954, 14.29], [3.384, 1.513, 11.695], [1.736, 5.537, 13.375], [9.678, 9.314, 14.902], [1.109, 6.553, 16.852], [0.07, 7.892, 19.73], [1.386, 8.545, 16.382], [3.132, 4.61, 14.321], [10.194, 3.902, 12.312], [4.972, 6.446, 16.531], [7.972, 1.113, 13.918], [1.063, 9.676, 14.522], [1.556, 6.9, 18.553], [0.631, 4.698, 17.105], [6.081, 2.165, 14.804], [4.361, 9.506, 14.081], [0.578, 0.612, 15.94], [8.957, 3.045, 13.624], [4.712, 4.845, 17.796], [9.597, 7.064, 17.387], [5.793, 2.059, 12.68], [2.076, 3.308, 15.115], [1.25, 0.273, 12.903], [5.387, 0.435, 15.195]]}, "structure_after_r2SCAN": {"cell_angstrom": [10.5, 10.5, 29.0], "elements": "O Si O O O O O O Si Si O O O Si O O O Si O O Si O O O Si Si O Si Si Si Si O O O O O O Si Si O Si O Si O O O O O Si Si O O O Si O O O Si O O Si O Si O O Si Si O O O O O Hf O O O Hf O O O O O O O O O Hf O Hf O O O O O O O Hf O O O O O Hf O Hf O O O Hf O Hf Hf Hf O O O Hf O Hf Hf O O O Hf Hf O Hf O Hf O O Hf O O O Hf O Hf Hf Hf O Hf O O O O O O Nb In O Nb O In O Nb O O Nb In O In O O O O O O", "tags": "110000110001111101010001101100011000100010010101110001001001010101101000212111222211222212122122111221111212222212121111211221222122111112122111111111111111111111111111", "positions_angstrom": [[8.624, 2.154, 11.324], [0.762, 1.18, 9.198], [7.84, 9.416, 5.594], [8.157, 5.403, 7.384], [1.144, 0.239, 5.841], [3.814, 4.537, 5.582], [7.466, 9.554, 10.183], [6.464, 1.128, 9.811], [5.002, 1.686, 6.117], [2.759, 5.348, 6.544], [5.724, 2.92, 5.371], [4.798, 9.623, 9.841], [3.29, 9.473, 11.956], [2.334, 0.343, 11.626], [6.361, 5.288, 12.164], [5.107, 7.539, 11.539], [7.448, 3.324, 8.892], [6.528, 5.492, 13.771], [1.737, 1.59, 7.963], [1.449, 8.15, 13.487], [8.158, 5.497, 5.756], [0.932, 2.723, 5.643], [3.029, 6.828, 5.963], [9.304, 4.557, 9.901], [9.035, 8.024, 11.357], [9.995, 9.21, 8.647], [9.923, 8.452, 10.058], [9.749, 3.288, 10.87], [6.322, 9.556, 6.16], [4.019, 7.942, 6.579], [8.679, 4.283, 8.434], [5.626, 5.784, 9.764], [7.731, 7.111, 10.921], [1.177, 5.092, 6.443], [6.14, 9.698, 7.778], [0.122, 8.522, 5.598], [5.039, 8.416, 15.398], [4.744, 5.787, 8.441], [5.435, 4.437, 5.825], [9.903, 0.354, 8.696], [6.269, 6.471, 11.084], [5.652, 0.36, 5.5], [0.051, 3.935, 6.221], [1.284, 1.742, 18.04], [9.838, 3.474, 7.616], [4.997, 3.12, 10.166], [8.956, 8.503, 7.634], [1.626, 0.21, 10.19], [0.581, 6.759, 13.383], [6.048, 2.514, 9.061], [4.578, 7.365, 8.015], [5.369, 8.294, 5.747], [9.338, 4.465, 5.267], [4.78, 9.093, 11.338], [8.583, 6.984, 5.356], [2.973, 9.179, 6.488], [0.398, 2.487, 10.054], [1.333, 9.26, 6.445], [5.412, 1.902, 7.662], [3.788, 3.954, 12.515], [9.041, 8.372, 6.012], [2.743, 10.381, 15.069], [1.845, 1.586, 6.344], [8.736, 9.362, 12.255], [5.596, 4.886, 7.388], [4.517, 2.741, 11.722], [6.27, 10.074, 9.299], [3.397, 1.702, 5.934], [10.008, 6.994, 12.197], [3.217, 5.222, 8.127], [0.969, 8.95, 8.002], [6.674, 5.241, 5.127], [6.388, 7.941, 23.264], [8.209, 4.118, 17.869], [10.344, 6.202, 23.638], [3.793, 6.204, 20.022], [0.762, 2.929, 16.451], [3.707, 2.717, 19.957], [2.286, 9.698, 23.685], [5.091, 9.69, 23.634], [2.604, 4.443, 21.861], [10.385, 4.454, 21.674], [9.6, 2.69, 15.438], [9.023, 2.332, 19.925], [2.286, 6.193, 23.679], [7.86, 0.944, 21.873], [6.386, 0.941, 23.261], [7.532, 9.695, 23.691], [10.321, 0.829, 19.509], [10.391, 0.945, 21.678], [7.614, 9.506, 16.193], [10.336, 2.706, 23.628], [2.61, 0.943, 21.87], [2.749, 6.038, 15.696], [5.141, 7.935, 21.676], [7.863, 7.948, 21.88], [4.799, 1.022, 19.524], [6.097, 2.807, 19.377], [6.435, 0.407, 18.492], [5.134, 4.44, 21.668], [2.28, 2.697, 23.68], [4.625, 3.245, 15.017], [7.718, 2.297, 18.377], [9.276, 9.722, 20.014], [5.701, 9.916, 16.84], [10.393, 7.959, 21.685], [7.146, 1.921, 16.27], [7.857, 4.449, 21.868], [3.724, 6.192, 22.151], [7.527, 2.695, 23.679], [8.975, 6.198, 22.164], [1.136, 4.447, 23.258], [4.832, 4.423, 19.456], [5.14, 0.937, 21.673], [5.09, 8.263, 17.815], [5.089, 6.186, 23.63], [4.994, 7.689, 19.684], [3.936, 0.411, 17.655], [2.016, 10.448, 17.246], [8.491, 7.68, 15.56], [5.085, 2.693, 23.627], [10.311, 6.62, 14.824], [7.501, 6.734, 14.063], [1.142, 7.948, 23.268], [1.137, 0.947, 23.262], [6.366, 6.168, 19.438], [3.726, 9.694, 22.156], [7.532, 6.191, 23.689], [8.97, 2.698, 22.154], [5.02, 5.685, 14.386], [10.342, 9.706, 23.649], [3.721, 2.694, 22.15], [5.752, 9.923, 12.354], [9.199, 0.944, 17.724], [7.122, 6.717, 16.696], [7.582, 0.434, 11.846], [4.176, 9.632, 20.065], [6.382, 4.442, 23.256], [8.89, 0.615, 15.759], [8.979, 9.698, 22.168], [2.611, 7.946, 21.873], [8.079, 5.965, 18.355], [1.146, 9.756, 18.875], [9.189, 6.451, 19.924], [7.166, 4.048, 14.265], [3.399, 1.548, 11.614], [1.741, 5.612, 13.237], [9.675, 9.391, 14.815], [1.092, 6.636, 16.72], [0.022, 8.016, 19.556], [1.39, 8.632, 16.231], [3.122, 4.694, 14.215], [10.222, 3.922, 12.272], [4.955, 6.558, 16.394], [7.972, 1.199, 13.825], [1.047, 9.725, 14.442], [1.522, 6.993, 18.417], [0.617, 4.795, 16.981], [6.058, 2.26, 14.694], [4.32, 9.607, 13.997], [0.558, 0.706, 15.808], [8.935, 3.151, 13.579], [4.662, 4.937, 17.615], [9.584, 7.174, 17.245], [5.778, 2.155, 12.607], [2.058, 3.4, 15.006], [1.259, 0.344, 12.825], [5.382, 0.521, 15.061]]}, "run_times": ["melt and quench of 2 cells with the learned potential PET-MAD, 64 runs (168 atoms): 4,223 to 6,777 s each on 4 vCPUs (AMD EPYC).", "r²SCAN relaxation, 127 runs (168 atoms): 143 to 1,041 s each on 16 vCPUs (AMD EPYC, Intel Xeon).", "HSE06 single point, 4 runs (168 atoms): 606 to 761 s each on 16 vCPUs (AMD EPYC, Intel Xeon)."]}